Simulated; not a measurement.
{"formula": "V3Pd7", "space_group": "C2/m", "property": "magnetic moments under pressure", "method": {"name": "r²SCAN, from cells of slightly less and more volume with the shape and atoms relaxed, at 0 K", "program": "dft", "known_error": "In our tests of r²SCAN on three strongly magnetic metals, the net moment's fall with pressure was within 12% of the measured one in two of them, but three times too small in YFe₂, and in 29 crystals whose d ln m/d ln V was 1 or more, another meta-GGA found no magnetic order in half, and typically differed by a factor of two in the rest."}, "notes": ["The remaining notes are on the crystal's structure and ground state.", "r²SCAN can give a metal moments that are too large, or that the real one lacks, and can choose the wrong order."], "structure": {"cell": {"a": 14.006, "b": 3.888, "c": 5.48, "beta": 101.7}, "sites": [["V", "2a", 0, 0, 0], ["V", "4i", 0.1989, 0, 0.6074], ["Pd", "2c", 0, 0, 0.5], ["Pd", "4i", 0.2011, 0, 0.1103], ["Pd", "4i", 0.3957, 0, 0.6892], ["Pd", "4i", 0.4027, 0, 0.1948]], "relaxed_in": "r²SCAN", "starting_structure": "a calculated one from the Alexandria database"}, "values": {"log_moment_slope_with_log_volume": 1.33, "hydrostatic_bulk_modulus_GPa": 175}, "ground_state": {"method": "r²SCAN", "program": "dft", "energy_above_hull_meV_per_atom": 23, "magnetic_order": "antiferromagnetic"}, "notes_on_the_results": {"notes": ["With 2% less and more volume (steps of 0.02 in ln V), and the shape and atoms relaxed, in the same magnetic order, the pressure changes by +3.68 and −3.31 GPa, which is a bulk modulus of 175 GPa. Each 1% of volume changes a by 0.33%, b by 0.35% and c by 0.32%, and the angles too.", "The integral of the spin density's size, which is 0.71 μB per atom, changes by −2.73% when squeezed and by +2.59% when stretched, so d ln m/d ln V is 1.33."]}, "run_times": {"this_property": ["r²SCAN relaxation in a fixed cell, 11 runs (20 atoms, 315 k-points, spin-polarised): from 1.9 min (1 step) to 4.4 min (3 steps) on 16 vCPUs (Intel Xeon), summing to 39 min."]}}